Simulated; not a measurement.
{"film": "amorphous InGaZnO₄ of low density (5.53 g/cm³)", "defect": "one or two trapped holes", "method": "Plane-wave PAW DFT in our DFT code, at the one k-point (¼, ¼, ¼) and at the film's own fixed lattice. r²SCAN found the structures, with the middle of a smooth cutoff at 330 eV in the searches and then at 540 eV. HSE06, DD-PBE0 and HISS are single points at those structures, at 510 eV. DD-PBE0 has 1/ε∞ = 0.292 of exact exchange, by the film's calculated ε∞, and HISS is a double range-separated hybrid. An even number of electrons was relaxed without spin, and then tested for a lower magnetic state in r²SCAN, but not in the hybrids. \"HSE06, relaxed\" is no single point, but has each structure converged again in HSE06. At each charge DFT relaxed starting structures about the site. Where a first round of those gave a form of the wanted sort, with an even number of electrons, a learned potential proposed more. The lowest form of that sort was taken, which needn't be the lowest in the cell. Where hops were searched, it then settled, step by step, into any lower minimum that it reaches with its charge kept, either over less than 0.2 eV or, if that minimum is no hop away, by a way no higher than its lowest hop. The film wasn't annealed about it. No atom comes or goes, and charge 0 is the perfect film. At +2 two O are bonded, as a peroxide. The first starts lay within about 3.5 Å of the chosen O, and were followed wherever they relaxed to. At +1 one hole is trapped, within 4.2 Å of the chosen O, and may lie on other atoms. A single hole counts as trapped if two atoms have at least 0.45 of its spin in r²SCAN, by Hirshfeld's moments. r²SCAN tends to spread a hole, and to distort the film too little about it. It may find none where a hybrid would, and the hybrids' single points may bind one too weakly. That, or a missed form, would make the correlation energy U too low. So a hole was also relaxed in HSE06 directly, with the metals pushed back from one O near the defect, and the spin set there. It began from r²SCAN's lowest minimum, or from the form with no hole, and r²SCAN's starts may include its result. In \"HSE06, relaxed\", levels and comparisons between sites take the lower of the two forms, unless that hole went over 4.2 Å away. Where it's over 0.1 eV the lower, those comparisons leave out the other methods' values that involve this charge, as a film's means always do. They leave out those values in every method where HSE06's hole didn't stay at the defect, and r²SCAN's lies over 0.2 eV above one that spread or went elsewhere. A formation energy has the Fermi level at the same method's conduction edge and has Kumagai and Oba's correction for a charge's images. A level (q/q′) is the Fermi level at which those charges' lowest forms tie. Unless they say otherwise, levels are counted from the same method's conduction edge in the perfect cell, with its atoms at rest, so a positive one is in the band. The valence edge is that cell's highest filled level, and a level under it means that the holes would rather be in the band. Two charges' forms may lie at different places, and what is calculated from both then includes the energy of that move. A site that has no such form, as one that traps nothing, has no value. Two sites that lead to one form count once. Each quantity is over the sites that have it in all the methods shown, if there are at least four, and a method that lacks over a fifth of its sites isn't shown. Any groups are by the metals about the defect's anion, or for a level or a filling about the O that was taken out.", "film's_making": "The film is modelled by 8 cubic, periodic and stoichiometric cells of 168 atoms, with no surface and no hydrogen of their own. A learned potential cooled each from a melt, at 10 K/ps from 1,900 to 700 K, in a swollen box that it then released, which left it less dense, with wider voids. r²SCAN relaxed the cells to zero pressure, though a cube keeps a shear stress of about 1 GPa, and aged them: it put a vacancy (neutral, and +2) or a proton at each O, or a hydride beside each metal atom, relaxed, undid that and relaxed again, and kept any form that was over 0.04 eV lower with no O–O or metal–metal bond. A wider search can still find lower ones. A sputtered or ALD film isn't made so, and its structure may differ.", "known_errors": {"levels": "At 30 sites of ten such defects in three compositions, r²SCAN's search was repeated with up to twice the starts and other random shakes. Of their 55 forms, 51 kept their energy within 0.05 eV. The other four differed by 0.3 to 0.5 eV (20 to 35% of r²SCAN's mean gap), two each way, so a search can miss a lower form. In cells four times as large, relaxed again in r²SCAN at the lower cutoff and with no new search, 55 formation energies moved by 0.13 eV, and 39 levels by 0.12 (root mean squares; both about 9% of that gap). Those of charged added O, of two holes and of two trapped electrons moved by up to 0.5. One lone hole spread further there. At the same structures, 16 r²SCAN levels differed in VASP by 0.04 eV, and 47 formation energies by 0.08 (root mean squares; 3 and 6% of that gap). From each method's conduction edge, 27 two-electron levels of added O, and of N, F or Cl in an O's place, lay on average 0.60 eV higher in r²SCAN than in the RPA with G₀W₀'s edge, and 0.42 higher in HSE06 (20 and 14% of G₀W₀'s gap). DD-PBE0's and HISS's differed from the RPA's by 2 and 4% of it (root mean squares)."}, "lab_check": {"levels": "No energy or level of this defect in an amorphous film was compared with a measurement, so those and their trends with composition are unchecked. We found no sound measured energy of a peroxide of In, Ga or Zn. In crystals, the enthalpies of making Li₂O₂, SrO₂ and BaO₂ from their metals' oxides and O₂ were compared with measured ones, at 298 K and with r²SCAN's harmonic modes. HSE06's were too high by 0.29 eV for each added O (a root mean square; 49% of their size), which misses our bar of 0.2 eV, DD-PBE0's by 49%, HISS's by 41% and r²SCAN's by 27%. HSE06's changes between metals were off by 17% of the measured changes, within our bar of 50%. In crystalline β-Ga₂O₃ a spin resonance is put down to a hole that traps itself on one O, though that is disputed. r²SCAN's search found none there, which is a miss. HSE06's direct relaxation was added after that, and so doesn't count, but traps one, with its level 0.14 eV (3% of the gap) over the valence edge. HSE06's gap of amorphous InGaZnO₄ is 21% under measured ones, and DD-PBE0's and HISS's are 8 to 9% over."}, "density_g/cm³": 5.53, "sites": "8 in 8 cells, each an O that was chosen for having the largest share of its cell's highest filled level in r²SCAN", "of_which_are_in_a_lower_form_of_their_cell,_to_which_the_defect_led,_and_needn't_be_typical": 1, "mean_gap_eV": {"r²SCAN": 1.38, "HSE06": 2.52, "DD-PBE0": 3.63, "HISS": 3.42, "HSE06, relaxed": 2.6}, "sites_with_a_form_from_r²SCAN's_search,_by_charge": {"+2": 8, "+1": 6}, "the level (+2/0) from the conduction edge, in eV": {"sites": 8, "mean": {"r²SCAN": -1.55, "HSE06": -1.75, "DD-PBE0": -2.24, "HISS": -2.24, "HSE06, relaxed": -1.78}, "standard_deviation": {"r²SCAN": 0.24, "HSE06": 0.23, "DD-PBE0": 0.23, "HISS": 0.23, "HSE06, relaxed": 0.23}, "least": {"r²SCAN": -1.79, "HSE06": -2.04, "DD-PBE0": -2.52, "HISS": -2.48, "HSE06, relaxed": -2.08}, "most": {"r²SCAN": -1.08, "HSE06": -1.3, "DD-PBE0": -1.78, "HISS": -1.75, "HSE06, relaxed": -1.34}}, "the level (+2/+1) from the conduction edge, in eV": {"sites": 8, "mean": {"HSE06, relaxed": -1.44}, "standard_deviation": {"HSE06, relaxed": 0.55}, "least": {"HSE06, relaxed": -2.1}, "most": {"HSE06, relaxed": -0.51}}, "the level (+1/0) from the conduction edge, in eV": {"sites": 8, "mean": {"HSE06, relaxed": -2.11}, "standard_deviation": {"HSE06, relaxed": 0.19}, "least": {"HSE06, relaxed": -2.39}, "most": {"HSE06, relaxed": -1.83}}, "the level (+2/0) over the valence edge, in eV": {"sites": 8, "mean": {"r²SCAN": -0.17, "HSE06": 0.77, "DD-PBE0": 1.39, "HISS": 1.18, "HSE06, relaxed": 0.83}, "standard_deviation": {"r²SCAN": 0.24, "HSE06": 0.22, "DD-PBE0": 0.22, "HISS": 0.21, "HSE06, relaxed": 0.24}, "least": {"r²SCAN": -0.41, "HSE06": 0.57, "DD-PBE0": 1.17, "HISS": 0.9, "HSE06, relaxed": 0.6}, "most": {"r²SCAN": 0.19, "HSE06": 1.09, "DD-PBE0": 1.71, "HISS": 1.51, "HSE06, relaxed": 1.14}}, "the level (+2/+1) over the valence edge, in eV": {"sites": 8, "mean": {"HSE06, relaxed": 1.16}, "standard_deviation": {"HSE06, relaxed": 0.54}, "least": {"HSE06, relaxed": 0.6}, "most": {"HSE06, relaxed": 1.97}}, "the level (+1/0) over the valence edge, in eV": {"sites": 8, "mean": {"HSE06, relaxed": 0.49}, "standard_deviation": {"HSE06, relaxed": 0.21}, "least": {"HSE06, relaxed": 0.24}, "most": {"HSE06, relaxed": 0.82}}, "the correlation energy U, which is the second electron's level less the first's, in eV": {"sites": 8, "mean": {"HSE06, relaxed": -0.68}, "standard_deviation": {"HSE06, relaxed": 0.67}, "least": {"HSE06, relaxed": -1.67}, "most": {"HSE06, relaxed": 0.04}}, "the formation energy at charge +2, in eV": {"sites": 8, "mean": {"r²SCAN": 3.09, "HSE06": 3.5, "DD-PBE0": 4.48, "HISS": 4.47, "HSE06, relaxed": 3.55}, "standard_deviation": {"r²SCAN": 0.48, "HSE06": 0.47, "DD-PBE0": 0.47, "HISS": 0.47, "HSE06, relaxed": 0.47}, "least": {"r²SCAN": 2.16, "HSE06": 2.61, "DD-PBE0": 3.56, "HISS": 3.51, "HSE06, relaxed": 2.68}, "most": {"r²SCAN": 3.58, "HSE06": 4.08, "DD-PBE0": 5.04, "HISS": 4.97, "HSE06, relaxed": 4.16}}, "the formation energy at charge +1, in eV": {"sites": 8, "mean": {"HSE06, relaxed": 2.11}, "standard_deviation": {"HSE06, relaxed": 0.19}, "least": {"HSE06, relaxed": 1.83}, "most": {"HSE06, relaxed": 2.39}}}